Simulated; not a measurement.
{"formula": "C12H16Cl2N2Si", "space_group": "P-1", "property": "relaxed structure and formation energy", "method": {"name": "r²SCAN+rVV10", "program": "dft", "known_error": "On molecular and organic crystals with hydrogen in our tests, none with a Hubbard U, it put 14 formation energies 0.1 eV per atom below their measured enthalpies, and made volumes 5% too small, on average. Its competing phases and elements may have used any of our builds. Put on one zero, their energies agreed within 0.13 meV per atom in nine of ten, but about one magnetic run in fifty ended in another state."}, "notes": ["The hull is built from a list of measured and predicted phases of these elements, in the same method. Most of those were relaxed by a learned potential and then loosely by DFT, which in a few left the potential's cell as it was.", "The formation energy leaves out zero-point energy, which matters with so much hydrogen.", "The cohesive energy is relative to free atoms, and not to free molecules.", "An organic compound can lie far above the hull and still keep, since its bonds change only over high barriers.", "The groups are judged by their atoms' distances, and leave out bonds to metals.", "A label such as H1 counts that element's sites, in the structure's order.", "The formation energy is relative to N₂ molecules, H₂ molecules, diamond Si, graphite and Cl₂ molecules.", "Our list of phases has no other structure of this formula, so none was compared.", "In a crystal of molecules, the gap in r²SCAN+rVV10 was typically 35 to 45% narrower than by G₀W₀ in our tests."], "values": {"formation_energy_eV_per_atom": -0.185, "energy_above_hull_meV_per_atom": 190, "cohesive_energy_eV_per_atom": 4.64, "band_gap_eV": 3.62, "gap_is_direct": false, "least_direct_gap_eV": 3.66, "density_g_per_cm3": 1.48, "volume_Å3_per_atom": 9.75, "magnetic_order": "none", "covalent_groups_of_non_metals_per_formula_unit": {"C12H16Cl2N2Si": 1}, "dimensions_of_bonding": 0, "is_polar": false, "nearest_neighbours_Å": {"H–C": 1.08, "N–C": 1.34, "C–C": 1.38, "H–Si": 1.48, "Si–Cl": 2.3}, "neighbours": {"N": "2 C at 1.34 Å (120° apart) and 1 Si at 1.96 Å", "H1, H3, H4, H5, H6, H7 and H8": "1 C at 1.08 to 1.09 Å", "H2": "1 Si at 1.48 Å", "Si": "2 H at 1.48 Å (180° apart), 2 N at 1.96 Å (N–Si–N 180°) and 2 Cl at 2.30 Å [SiH₂N₂Cl₂ octahedron]", "C1 and C6": "1 H at 1.08 to 1.09 Å, 1 N at 1.34 Å and 1 C at 1.38 to 1.39 Å (N–C–C 121 to 123°)", "C2": "3 H at 1.09 Å and 1 C at 1.49 Å", "C3 and C5": "1 H at 1.08 to 1.09 Å and 2 C at 1.38 to 1.40 Å (C–C–C 119 to 120°)", "C4": "3 C (1 at 1.39, 1 at 1.40 and 1 at 1.49 Å)", "Cl": "1 Si at 2.30 Å"}, "lowest_mixture_of_other_formulas": [{"formula": "CH4", "space_group": "I-43m", "share_of_atoms": 0.455, "formation_energy_eV_per_atom": -0.258, "structure_is_from": "the Materials Project"}, {"formula": "C", "share_of_atoms": 0.273}, {"formula": "NH4Cl", "space_group": "P-43m", "share_of_atoms": 0.182, "formation_energy_eV_per_atom": -0.706, "structure_is_from": "the Materials Project"}, {"formula": "SiNCl", "space_group": "Pca2_1", "share_of_atoms": 0.091, "formation_energy_eV_per_atom": -1.423, "structure_is_from": "Alexandria"}], "energy_above_that_mixture_meV_per_atom": 190}, "measured": ["Measured at 173 K: a = 6.017 Å, b = 7.542 Å, c = 8.574 Å, α = 65.95°, β = 76.75° and γ = 77.88° (Journal of the American Chemical Society, 1998; COD 4116847). The relaxed volume is 6.1% smaller. In the measured cell, the relaxed fractional coordinates put every atom but H within 0.12 Å of its measured place, and every H within 0.32 Å. A measured place of H is often rough, above all where it was found with X-rays, which hardly see H and put it too near the atom that it is bonded to.", "Measured: volume 10.39 Å³/atom (173 K, diffraction)."], "structure": {"cell": {"a": 5.911, "b": 7.277, "c": 8.363, "alpha": 67.12, "beta": 77.63, "gamma": 79.59}, "sites": [["N", "2i", 0.2506, 0.8695, 0.8712], ["H", "2i", 0.0529, 0.93, 0.6789], ["H", "2i", 0.1654, 1.002, 0.1094], ["H", "2i", 0.1741, 0.7016, 0.478], ["H", "2i", 0.2151, 0.3752, 0.0992], ["H", "2i", 0.27, 0.3935, 0.3801], ["H", "2i", 0.3274, 0.9125, 0.3577], ["H", "2i", 0.4655, 0.7977, 0.0568], ["H", "2i", 0.4787, 0.6717, 0.4041], ["Si", "1a", 0, 0, 0], ["C", "2i", 0.2192, 0.8599, 0.7209], ["C", "2i", 0.339, 0.7615, 0.4578], ["C", "2i", 0.3736, 0.3078, 0.1543], ["C", "2i", 0.386, 0.7668, 0.6243], ["C", "2i", 0.4058, 0.3181, 0.3102], ["C", "2i", 0.4503, 0.7872, 0.9338], ["Cl", "2i", 0.0905, 0.3102, 0.8008]], "relaxed_in": "r²SCAN+rVV10", "before_relaxation": {"source": "a measured one from the Crystallography Open Database", "space_group": "P-1", "cell": {"a": 6.017, "b": 7.542, "c": 8.574, "alpha": 65.95, "beta": 76.75, "gamma": 77.88}, "sites": [["N", "2i", 0.251, 0.8696, 0.8746], ["H", "2i", 0.078, 0.9147, 0.6881], ["H", "2i", 0.149, 0.993, 0.1], ["H", "2i", 0.211, 0.6815, 0.5028], ["H", "2i", 0.2327, 0.3605, 0.1096], ["H", "2i", 0.2862, 0.3795, 0.364], ["H", "2i", 0.2965, 0.8911, 0.3915], ["H", "2i", 0.4746, 0.7962, 0.0365], ["H", "2i", 0.4762, 0.6958, 0.4185], ["Si", "1a", 0, 0, 0], ["C", "2i", 0.2207, 0.8576, 0.7285], ["C", "2i", 0.3384, 0.758, 0.4726], ["C", "2i", 0.3736, 0.3044, 0.153], ["C", "2i", 0.3867, 0.7664, 0.6339], ["C", "2i", 0.4055, 0.3158, 0.3036], ["C", "2i", 0.4522, 0.7888, 0.9333], ["Cl", "2i", 0.092, 0.3003, 0.8044]]}}, "notes_on_the_results": {"notes": ["DFT reaches this structure both by itself and after a learned potential has taken the relaxation's first steps. No distortion of lower symmetry was looked for, except any that an order of spins or orbitals brings, so the crystal may be unstable against one.", "Its volume ends 6% smaller than in the measured structure from which it began. The calculation leaves out thermal and zero-point expansion.", "The strongest bonds, judged by their lengths, form separate H₁₆SiC₁₂N₂Cl₂ groups, and the shortest contact between those is H–H at 2.29 Å. Between atoms other than H it is C–C at 3.31 Å.", "No moments survive from a start with parallel spins.", "The band gap is indirect, from a point near k = (0.1, −0.25, 0.27) to a point near k = (0.2, 0.3, −0.33). The least direct gap lies at a point near k = (0.05, −0.22, 0.4). Here k is in the reciprocal axes of the conventional cell."]}, "run_times": {"relaxation_and_ground_state": ["The learned potential PET-MAD, first guess at the structure, which DFT may not use (33 atoms): 17 s on 4 vCPUs (Intel Xeon).", "r²SCAN+rVV10 single point, 2 runs (33 atoms, 36 k-points, spin-polarised): 7 to 12 s each on 16 vCPUs.", "r²SCAN+rVV10 relaxation, 5 runs (33 atoms): from 5 s (36 k-points, 2 steps) to 17 s (36 k-points, 13 steps) on 16 vCPUs, summing to 51 s.", "r²SCAN+rVV10 single point with band energies, 3 runs (33 atoms, 36 k-points): from 5 s (bands at 45 k-points) to 9 s (bands at 15 k-points) on 16 vCPUs, summing to 23 s.", "Together these used 26 vCPU-minutes."]}}